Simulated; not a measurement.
{"step": "SiHOH* → OH* + SiH*", "face": "tetragonal WSi₂(112)", "about": "Part of a network of reactions for the thermal atomic layer deposition of WSi2 on itself. The slab was cut from the crystal at rev-vdW-DF2's lattice (a = 3.226, c = 7.858 Å), and is 8.4 Å thick, with its lowest 57% of atoms held and Si outermost. In rev-vdW-DF2 it had the lowest surface energy of 19 endings of 9 low-index faces that aren't polar, each in its smallest cell, at chemical potentials midway between those of the film's equilibria with its two neighbouring solids. In rev-vdW-DF2's tests of this slab with Cl, CO and an adatom, a finer k-mesh than the energies' moved an energy of adsorption by up to 0.005 eV (0.3%), a wider cell (where the site was the same) by 0.04 eV (2.4%), and more held layers by 0.09 eV (5.5%), where the percentages are of those energies' mean size. Its outer atoms shift off their symmetric places, in patterns that lie within 0.02 eV a cell of one another. The film is taken to be this form of the crystal, though it may grow in another, or be amorphous.", "method": "Plane-wave PAW DFT in our DFT code. rev-vdW-DF2 made the structures and vibrations, from starts that learned potentials proposed, and r²SCAN+rVV10, optB88-vdW and RPBE are single points on those structures. optB88-vdW is close kin to rev-vdW-DF2, so their agreement shows little, and RPBE has no dispersion, so it binds large fragments too weakly. A star marks what is adsorbed. Each fragment is alone in its cell on a clean face, where a film that grows is crowded and rough. Energies are electronic, with no zero-point energy unless they say so. The slab is W24Si60, with its lowest 48 atoms held, in a cell of 1.24 nm² by 25 Å, with a dipole correction. Its k-mesh is 2×2 shifted for structures and 3×3 for energies, which are extrapolated from a Gaussian smearing of 0.2 eV. Each energy had a search for lower electronic states. rev-vdW-DF2's also tested for a magnet, and the other methods have spin only where it found one. Wavenumbers are with the slab held still, so by the reduced mass the stretch of a bond to one of its atoms is too low, by up to about half where that atom is much the lighter. Reactants and products are each at their lowest found, and apart, from runs that aren't among those timed here. Atoms count as bonded within 1.22 times the sum of their covalent radii plus 0.1 Å, and hollows of different stacking aren't told apart.", "search": "The learned potential PET-MAD began 18 scans and 40 guesses with the bonds half made, and refined the lowest, which it also tried at 24 other places. Another learned potential climbed from 32 copies of the lowest tops. DFT tried 3 of the lowest paths, and a lower one may exist. Moves between sites and conformers are taken to be faster than the step. One calculator jumped between all these structures, which is the likely cause of any warning on its trajectory's energy.", "known_errors": ["Against 15 barriers of small molecules on Ru, Rh, Ir and NiAl, derived from measurements (three are those of functionals that match molecular beams, one of them RPBE), the mean absolute error was 0.41 eV (46% of the mean size) in rev-vdW-DF2, 0.50 (55%) in r²SCAN+rVV10, 0.35 (39%) in optB88-vdW and 0.16 (18%) in RPBE. On average rev-vdW-DF2 put the 7 from the gas 0.56 eV (77%) too low, the 5 splittings on the surface 0.29 eV (31%) too low and the 3 recombinations 0.28 eV (22%) too high. In rev-vdW-DF2, 29 differences between them of over 0.2 eV (0.87 on average) were 58% off, and 86% had the right sign. So rev-vdW-DF2 missed our pass mark (0.2 eV and 25%, with differences under 50% off and 85% right in sign). RPBE met it. Trends between faces are barely tested. No measured case had a halogen, a precursor or a large ligand, or was on Mo or a silicide.", "A random 162 steps were searched again on PET-MAD alone, about three times as hard and from another seed. In rev-vdW-DF2 its top was over 0.1 eV lower (about 14% of a typical barrier) in 24, and that much higher in 11. Only 10 of the lower ones were converged saddles that lead to the products, and those were at most 0.5 eV lower.", "As a test of the program alone, VASP made r²SCAN+rVV10 single points on the same structures for 1099 steps of smaller fragments without spin. Its barriers differed from our DFT code's by a mean 0.004 eV (0.6% of their mean size), and by at most 0.03."], "outcome": "The top is a saddle that was converged on DFT's forces, with a negative curvature along its mode. DFT relaxations from its two sides gave the structures before and after it. Those could stop at 0.05 eV/Å, so either may be a shelf and no true minimum.", "top_above_the_reactants_eV": {"rev-vdW-DF2": 0.39, "r²SCAN+rVV10": 0.47, "optB88-vdW": 0.41, "RPBE": 0.41, "range": "0.08 eV, 19% of their mean size (0.08 eV without RPBE)"}, "reaction_energy_eV": {"rev-vdW-DF2": -0.3, "r²SCAN+rVV10": -0.36, "optB88-vdW": -0.29, "RPBE": -0.33, "range": "0.07 eV, 22% of their mean size (0.07 eV without RPBE)", "signs": "agree"}, "rates": {"about": "By transition-state theory, at kT/h over the highest in free energy of the top and the two sides, with no tunnelling, diffusion or count of equivalent paths. Where two fragments meet, a constant is per site, and is to be multiplied by both coverages. The adsorbate's atoms vibrate harmonically on a rigid slab, with imaginary modes and those under 50 cm⁻¹ raised to that, which understates the entropy of what is loosely bound.", "°C": [200, 300, 400], "forward": {"rev-vdW-DF2_zero_point_change_to_the_top_eV": -0.02, "rev-vdW-DF2_prefactor_over_the_top_at_300_°C_per_s": "2.5e+12", "log10_rate_constant_per_s": {"rev-vdW-DF2": [8.5, 9.2, 9.7], "r²SCAN+rVV10": [7.6, 8.5, 9.1], "optB88-vdW": [8.2, 8.9, 9.5], "RPBE": [8.2, 9.0, 9.5], "range": [0.9, 0.7, 0.6], "range_without_RPBE": [0.9, 0.7, 0.6]}}, "backward": {"rev-vdW-DF2_zero_point_change_to_the_top_eV": 0.0, "rev-vdW-DF2_prefactor_over_the_top_at_300_°C_per_s": "4.4e+12", "log10_rate_constant_per_s": {"rev-vdW-DF2": [5.3, 6.6, 7.5], "r²SCAN+rVV10": [3.8, 5.4, 6.4], "optB88-vdW": [5.1, 6.4, 7.4], "RPBE": [4.7, 6.1, 7.1], "range": [1.5, 1.2, 1.1], "range_without_RPBE": [1.5, 1.2, 1.1]}}}, "in_rev-vdW-DF2": {"apart": {"SiHOH*": "Si to 1 Si and 1 W", "OH*": "O to 1 Si", "SiH*": "Si to 2 Si and 1 W"}, "along_the_path": {"before": {"eV_against_the_top_on_the_structures_mesh": -0.24, "parting_O1–Si3_Å": 1.68, "bonded": "Si to 2 Si and 1 W"}, "top": {"eV_against_the_top_on_the_structures_mesh": 0.0, "parting_O1–Si3_Å": 1.77, "bonded": "Si to 2 Si and 1 W"}, "after": {"eV_against_the_top_on_the_structures_mesh": -0.91, "parting_O1–Si3_Å": 3.26, "bonded": "O to 1 Si; Si to 2 Si and 1 W"}}, "at_the_top": {"bonds_to_the_slab_Å": {"Si3–Si(s)": [2.4, 2.72], "Si3–W(s)": [2.49]}, "own_bonds_Å": {"O1–H2": 0.98, "O1–Si3": 1.77, "Si3–H4": 1.5}, "bader_charge_e": -0.14, "bader_charges_e": {"O1": -1.36, "H2": 0.56, "Si3": 1.3, "H4": -0.64}, "work_function_eV": {"clean": 4.63, "with_it": 4.14}, "d_band_centre_of_the_bonded_atoms_when_clean_eV": -0.31, "largest_move_of_a_slab_atom_Å": 0.37, "wavenumbers_cm-1": "126i 86 197 245 322 375 500 618 758 902 2076 3596", "structure_Å": "O1 0.00 0.00 1.91; H2 -0.24 -0.10 2.86; Si3 0.36 1.59 1.23; H4 -0.41 2.49 2.16; W(s) 0.35 1.11 -1.21; Si(s) -0.49 3.48 -0.53; Si(s) 2.37 2.47 0.26"}}, "notes_on_the_results": {"doubts": ["The minimum just after the top lies 0.26 eV below the products apart, so the way back from there is that much higher."]}, "run_times": ["a search for a fragment's poses with the learned potential PET-MAD (88 atoms): 240 s on 16 vCPUs (AMD EPYC).", "a search for a step's saddles with the learned potential PET-MAD (88 atoms): 1,078 s on 16 vCPUs (AMD EPYC).", "rev-vdW-DF2 search for a saddle and its ends in our DFT code, with the learned potential PET-MAD choosing the steps (88 atoms): 830 s on 16 vCPUs (AMD EPYC).", "rev-vdW-DF2 relaxation of a slab in our DFT code (84 atoms): 26 s on 16 vCPUs (AMD EPYC).", "rev-vdW-DF2 single point on a slab in our DFT code, with a search for lower electronic states, 3 runs (84 to 88 atoms): 16 to 309 s each on 16 vCPUs (AMD EPYC).", "r²SCAN+rVV10 single point on a slab in our DFT code, with a search for lower electronic states, 2 runs (84 to 88 atoms): 82 to 152 s each on 16 vCPUs (AMD EPYC).", "optB88-vdW single point on a slab in our DFT code, with a search for lower electronic states, 2 runs (84 to 88 atoms): 29 to 51 s each on 16 vCPUs (AMD EPYC).", "RPBE single point on a slab in our DFT code, with a search for lower electronic states, 2 runs (84 to 88 atoms): 19 to 43 s each on 16 vCPUs (AMD EPYC).", "searches for saddles and their ends with a learned potential, and not DFT (88 atoms): 23 s on one shared H100.", "rev-vdW-DF2 force constants of an adsorbate by finite differences in our DFT code (88 atoms): 341 s on 16 vCPUs (AMD EPYC)."]}